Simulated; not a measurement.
{"formula": "P11H3", "space_group": "Cm", "property": "band gap", "method": {"name": "HSE06, without phonons or spin–orbit coupling, but for the values that name the coupling", "program": "dft", "known_error": "In our tests on 150 semiconductors to which it gave 1 to 4 eV, HSE06 missed the measured gap by 0.3 eV on average, and was up to about 1 eV too narrow in ionic ones."}, "notes": ["HSE06's band edges were sought on its k-mesh, at points where the ground state's bands lie at or near their edges, and where its own levels pointed to a narrower gap. So a place that symmetry doesn't fix is usually taken from those bands, and is only rough.", "Coordinates of k are in the reciprocal axes of the conventional cell."], "structure": {"cell": {"a": 12.483, "b": 7.332, "c": 6.699, "beta": 119.3}, "sites": [["P", "2a", 0, 0, 0], ["P", "2a", 0.3087, 0, 0.9541], ["P", "2a", 0.6157, 0, 0.5569], ["P", "4b", 0.0386, 0.2564, 0.6341], ["P", "4b", 0.0916, 0.2604, 0.006], ["P", "4b", 0.2914, 0.238, 0.1355], ["P", "4b", 0.3463, 0.1556, 0.4888], ["H", "2a", 0.0368, 0, 0.2375], ["H", "2a", 0.4393, 0, 0.0796], ["H", "2a", 0.7366, 0, 0.7492]], "relaxed_in": "r²SCAN+rVV10", "starting_structure": "a calculated one from the Open Quantum Materials Database"}, "values": {"band_gap_eV": 2.08, "gap_type": "direct", "valence_top_at": "near k = (0.09, 0, −0.19)", "conduction_bottom_at": "near k = (0.09, 0, −0.19)", "least_direct_gap_eV": 2.08, "band_gap_with_spin_orbit_eV": 2.08}, "ground_state": {"method": "r²SCAN+rVV10", "program": "dft", "energy_above_hull_meV_per_atom": 35, "band_gap_eV": 1.51, "magnetic_order": "none"}, "notes_on_the_results": {"notes": ["Spin–orbit coupling doesn't change the gap in r²SCAN on this structure, and so is taken not to change HSE06's."]}, "run_times": {"this_property": ["HSE06 single point with band energies (14 atoms, 48 k-points, bands at 6 k-points): 17 s on 16 vCPUs (Intel Xeon 6975P-C).", "r²SCAN single point, 2 runs (14 atoms): 7 s (48 k-points) and 17 s (150 k-points) on 4 vCPUs (Intel Xeon).", "r²SCAN single point with band energies, 2 runs (14 atoms, 48 k-points): 6 s (bands at 80 k-points) and 10 s (bands at 51 k-points) on 16 vCPUs (Intel Xeon).", "r²SCAN single point with band energies (14 atoms, 48 k-points, bands at 35 k-points): 16 s on 4 vCPUs (Intel Xeon).", "r²SCAN+SOC single point with band energies (14 atoms, 48 k-points, with a search for the band edges over many further k-points): 33 s on 16 vCPUs (Intel Xeon).", "Together these used 20 vCPU-minutes.", "Of these, the runs added for a study of the band edges with spin–orbit coupling (methods run: r²SCAN, r²SCAN+SOC) used 16 vCPU-minutes.", "A calculation may also rest on runs that weren't added for it."]}}